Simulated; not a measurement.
{"formula": "HfGa7", "space_group": "Fm-3m", "property": "plasma frequency and Fermi velocity", "method": {"name": "r²SCAN", "program": "The DFT code and BoltzTraP2 26.3.1", "known_error": "In our tests on 28 metals, its plasma frequencies missed the measured ones by 13% in the median and were mostly too high, most of all in the magnets Fe and FeSn, at 1.7 and 2.6 times the measured."}, "notes": ["BoltzTraP2 interpolated the bands from 2168 irreducible k-points. The sums over the Fermi surface are at 300 K, without spin–orbit coupling. The plasma frequency is Drude's, unscreened. All electrons are taken to have one mean free path λ, which isn't calculated. Correlations that make electrons heavier are left out."], "values": {"plasma_frequency_eV": 6.79, "rms_fermi_velocity_1e5_m_per_s": 9.55, "resistivity_times_mean_free_path_1e-16_ohm_m2": 11.3}, "structure": {"cell": {"a": 8.223}, "sites": [["Hf", "4a", 0, 0, 0], ["Ga", "4b", 0.5, 0.5, 0.5], ["Ga", "24d", 0, 0.25, 0.25]], "relaxed_in": "r²SCAN", "starting_structure": "a calculated one from the Alexandria database"}, "ground_state": {"method": "r²SCAN", "program": "dft", "energy_above_hull_meV_per_atom": 133, "magnetic_order": "none"}, "notes_on_the_results": {"notes": ["On their own k-mesh, these sums have 0.34 states per eV and atom at the Fermi level."]}, "run_times": {"this_property": ["r²SCAN single point with band energies, 3 runs (8 atoms, 7×7×7 k-mesh): from 9 s (bands at 29 k-points) to 20 s (bands at 145 k-points) on 4 vCPUs (AMD EPYC), summing to 43 s.", "r²SCAN single point with band energies, 8 runs (8 atoms, 7×7×7 k-mesh): from 8 s (bands at 335 k-points) to 32 s (bands at 2,168 k-points) on 16 vCPUs (AMD EPYC), summing to 2.0 min.", "BoltzTraP2, band interpolation and Boltzmann transport, 6 runs (8 atoms, 5 bands): from 13 s (72 irreducible k-points) to 95 s (2,168 irreducible k-points) on 4 vCPUs (AMD EPYC), summing to 2.9 min.", "Together these used 47 vCPU-minutes."]}}